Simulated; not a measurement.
{"formula": "Fe3Pd12Al", "space_group": "P4/mmm", "property": "magnetic ground state among collinear orders", "method": {"name": "r²SCAN", "program": "dft", "known_error": "On metals of V to Ni other than oxides and halides in our tests, it told rightly whether a magnet has a net moment or is an antiferromagnet in 82 of 96, made strong magnets' net moments 14% too large on average, and gave moments to 13 of 22 that have no magnetic order. Its competing phases and elements may have used any of our builds. Put on one zero, their energies agreed within 0.13 meV per atom in nine of ten, but about one magnetic run in fifty ended in another state."}, "notes": ["The moments are spins alone, and a site's is that within a sphere whose radius is about 0.4 of its atom's shortest bond.", "A label such as Fe1 counts that element's sites, in the structure's order.", "Moments that are too large can reverse the polarisation's sign, as they do in iron.", "r²SCAN puts the magnetic metals Cr, Fe and Co too low in energy beside many of their compounds, so one that has been made can seem unstable, most of all where that element is among its competing phases.", "In our tests r²SCAN made most magnetic metals' net moments too large, a few by over half. A weak moment can be several times too large, and even a large one may not be real."], "caution": "Some of these results are doubtful; see the notes after them.", "structure": {"cell": {"a": 3.866, "c": 15.42}, "sites": [["Fe", "1a", 0, 0, 0], ["Fe", "2g", 0, 0, 0.2513], ["Pd", "1c", 0.5, 0.5, 0], ["Pd", "1d", 0.5, 0.5, 0.5], ["Pd", "2h", 0.5, 0.5, 0.249], ["Pd", "4i", 0, 0.5, 0.1244], ["Pd", "4i", 0, 0.5, 0.3741], ["Al", "1b", 0, 0, 0.5]], "relaxed_in": "r²SCAN", "starting_structure": "a calculated one from the Alexandria database"}, "values": {"magnetic_order": "ferromagnetic", "kind_of_order_is_decided_in_this_method": true, "net_moment_μB_per_formula_unit": 13.41, "magnetisation_T": 0.68, "site_moments_μB": {"Fe1": 3.54, "Fe2": 3.56, "Pd1": 0.37, "Pd2": 0.11, "Pd3": 0.32, "Pd4": 0.34, "Pd5": 0.22}, "spin_polarisation_at_fermi_level_percent": -47, "list_of_orders": [{"order": "parallel spins", "energy_meV_per_magnetic_atom": 0}, {"order": "spins opposed in none of the Fe1–Fe1 pairs at 3.87 Å, none of the Fe1–Fe2 pairs at 3.88 Å and all of the Fe2–Fe2 pairs at 7.67 Å", "energy_meV_per_magnetic_atom": 11.7}, {"order": "spins opposed in none of the Fe1–Fe1 pairs at 3.87 Å, all of the Fe1–Fe2 pairs at 3.88 Å and none of the Fe2–Fe2 pairs at 7.67 Å", "energy_meV_per_magnetic_atom": 79}, {"order": "spins opposed in all of the Fe1–Fe1 pairs at 3.87 Å, none of the Fe1–Fe2 pairs at 3.88 Å and none of the Fe2–Fe2 pairs at 7.67 Å", "energy_meV_per_magnetic_atom": 113}]}, "ground_state": {"method": "r²SCAN", "program": "dft", "energy_above_hull_meV_per_atom": 14}, "notes_on_the_results": {"notes": ["By their coarse meshes of k-points, the list's energies can be several meV off.", "The polarisation is averaged over about 0.1 eV, and is negative since it favours the minority spin.", "This is the lowest state found from 16 collinear starts. The list's distances and energies, per Fe, are from rougher runs with fewer k-points, on the structure relaxed from parallel spins. With the two compared states relaxed and with the full k-points, the best other state lies 8.0 meV per Fe higher. The list leaves out further states, from +80 up."]}}